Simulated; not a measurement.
{"formula": "Pd8AlSe2", "space_group": "C2/m", "property": "optical response and colour of a metal", "method": {"name": "r²SCAN", "program": "dft", "known_error": "In our tests on 21 metals, its reflectance near 633 nm missed the measured one by 4 percentage points in the median, but by 19 to 28 in copper, TiN and AuAl₂, and in an earlier test by 38 in VN."}, "notes": ["The spectrum is that of independent particles, without local fields or spin–orbit coupling. The free electrons' damping isn't calculated, but taken as 0.1 eV. The transitions between bands are smeared by 0.1 eV, and their lifetimes, which would smooth peaks and dips, are left out.", "A reflectance is a flat surface's at normal incidence, and the colour is that of its mirror reflection in daylight. They and ε are means over polarisations. The film is free-standing and has that mean ε, and the sunlight is AM1.5G. The sphere is far smaller than the wavelength, and a value for a range is a mean over photon energy.", "The lowest plasmon is taken as the first energy at which ε₁ rises through zero with an ε₂ under 2, or under 5 if that zero is sharp."], "caution": "The crystal's structure or ground state is in some doubt; see the notes after the results.", "values": {"unscreened_plasma_energy_of_free_electrons_eV": 3.28, "least_unscreened_plasma_energy_over_polarisations_eV": 2.69, "polarisation_of_plasmon_and_onset": "in the direction in which the crystal conducts best", "lowest_plasmon_eV": null, "interband_onset_eV": null, "reflectance_percent": {"450 nm": 48, "550 nm": 55, "633 nm": 59, "650 nm": 59}, "permittivity_at_633_nm": {"ε1": -5.0, "ε2": 19}, "interband_ε2": {"0.5 eV": 63, "0.75 eV": 43, "1 eV": 38, "1.25 eV": 35, "1.5 eV": 26, "2 eV": 18, "3 eV": 12, "5 eV": 5.9}, "plasmonic_quality_−ε1/ε2_at_633_nm": 0.26, "colour_CIELAB": {"L*": 79, "a*": 1, "b*": 6, "C*": 6}, "sunlight_absorbed_by_an_opaque_piece_percent": 41, "daylight_through_a_10_nm_film_percent": 28, "width_of_hyperbolic_range_eV": 0.0, "absorption_of_a_small_sphere_in_water_um2_per_um3": {"400 to 700 nm": 19, "700 to 1350 nm": 4.8}, "mean_interband_ε2_from_800_to_2500_nm": 39}, "structure": {"cell": {"a": 14.287, "b": 4.131, "c": 6.371, "beta": 114.08}, "sites": [["Pd", "4i", 0.0894, 0, 0.452], ["Pd", "4i", 0.1738, 0, 0.9608], ["Pd", "4i", 0.3232, 0, 0.722], ["Pd", "4i", 0.468, 0, 0.1912], ["Al", "2a", 0, 0, 0], ["Se", "4i", 0.3268, 0, 0.3272]], "relaxed_in": "r²SCAN", "starting_structure": "a calculated one from the Alexandria database"}, "ground_state": {"method": "r²SCAN", "program": "dft", "energy_above_hull_meV_per_atom": 52, "magnetic_order": "none"}, "notes_on_the_results": {"notes": ["The free electrons' plasma energy is 3.28 eV (3.6 nearly perpendicular to the ab plane, 3.5 along b and 2.7 at 3° from a). The plasmon is given for light polarised in the direction in which the crystal conducts best. That polarisation's ε₁ first rises through zero at 0.76 eV, but with an ε₂ of 48 that is too damped to count as a plasmon. That polarisation has no plasmon up to 24 eV.", "For light polarised in the direction in which the crystal conducts best, the ε₂ of the transitions between bands is already over 1 at 0.3 eV, the lowest energy that is looked at, so no onset is given.", "At 633 nm, depending on the polarisation, the reflectance runs from 57 to 60%, a contrast of 3 points.", "The absorption of a small sphere of it in water has no strong, clear peak between 0.5 and 5 eV, but rises to 69 μm² per μm³ by 5 eV. The sphere's plasmon needs ε₁ near −3.5 and a small ε₂.", "From 4.75 eV to 5.74 eV, ε₁ is negative for one polarisation and positive for another, and that is the widest of several such stretches. But to count as hyperbolic it has to be larger in size than ε₂ in both, and no such range is 0.05 eV wide. Within that stretch it comes nearest at 5.53 eV, where ε is −0.68 + 4.9i perpendicular to the ab plane and 0.67 + 4.9i along a.", "The remaining notes are on the crystal's structure and ground state.", "Started from a learned potential's guess instead, DFT relaxes the crystal into another form, with space group C2/m and 15.76 Å³ per atom, which is 11 meV per atom lower, and which the energy above the hull doesn't count."]}, "run_times": {"this_property": ["r²SCAN single point with independent-particle optics (11 atoms, 384 k-points, 184 bands, k·p interpolation between the k-points): 85 s on 16 vCPUs (AMD EPYC)."]}}